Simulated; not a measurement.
{"formula": "Zr6FePt2", "space_group": "Amm2", "property": "relaxed structure and formation energy", "method": {"name": "r²SCAN", "program": "dft", "known_error": "On alloys and other crystals with few anions or none in our tests, it missed measured formation enthalpies by 0.05 eV per atom and volumes by 1.5% on average. Its competing phases and elements may have used any of our builds. Put on one zero, their energies agreed within 0.13 meV per atom in nine of ten, but about one magnetic run in fifty ended in another state."}, "notes": ["A learned potential took the relaxation's first steps, and DFT finished it. No distortion of lower symmetry was looked for, except any that an order of spins or orbitals brings, so the crystal may be unstable against one.", "The values with spin–orbit coupling rest on a further run, with no atom moved. All the others leave it out.", "The hull is built from a list of measured and predicted phases of these elements, in the same method. Most of those were relaxed by a learned potential and then loosely by DFT, which in a few left the potential's cell as it was.", "In our tests the cohesive energies of 22 transition metals missed by 0.4 eV per atom on average, and a compound carries its elements' errors in proportion.", "The states at the Fermi level are averaged over about 0.1 eV.", "A label such as Zr1 counts that element's sites, in the structure's order.", "The formation energy is relative to ω-Zr (lower in r²SCAN than its usual form), ferromagnetic bcc Fe and fcc Pt.", "Our list of phases has no other structure of this formula, so none was compared.", "r²SCAN puts the magnetic metals Cr, Fe and Co too low in energy beside many of their compounds, so one that has been made can seem unstable, most of all where that element is among its competing phases. In our tests, the formation energies of CoSb, Co₂P, Zr₂Co, HfCo₂, FeGe, FeSi and Cr₃Si lay about 0.1 to 0.2 eV per atom above measured ones, but those of Pt's alloys with Cr or Fe (CrPt₃, FePt, FePt₃ and Fe₃Pt) lay about as far below."], "values": {"formation_energy_eV_per_atom": -0.508, "energy_above_hull_meV_per_atom": 83, "cohesive_energy_eV_per_atom": 6.08, "band_gap_eV": 0.0, "states_at_fermi_level_per_eV_per_atom": 0.86, "unenhanced_sommerfeld_coefficient_mJ_per_K2_per_mol_of_atoms": 2.02, "density_g_per_cm3": 9.33, "volume_Å3_per_atom": 19.64, "magnetic_order": "none", "formation_energy_with_spin_orbit_eV_per_atom": -0.508, "band_gap_with_spin_orbit_eV": 0.0, "states_at_fermi_level_with_spin_orbit_per_eV_per_atom": 0.86, "dimensions_of_bonding": 3, "is_polar": true, "nearest_neighbours_Å": {"Zr–Fe": 2.5, "Zr–Pt": 2.8}, "neighbours": {"Zr1": "1 Fe at 2.78 Å, 4 Pt at 2.85 Å and 10 Zr at 3.19 to 3.78 Å", "Zr2": "2 Fe at 2.66 Å (81° apart), 10 Zr at 3.07 to 3.44 Å and 2 Pt at 3.12 Å", "Zr3": "4 Pt (2 at 2.82 and 2 at 3.04 Å), 9 Zr at 3.18 to 3.78 Å and 1 Fe at 3.36 Å", "Zr4": "2 Fe at 2.50 Å (87° apart), 2 Pt at 2.80 and 3.06 Å and 10 Zr at 3.07 to 3.49 Å", "Fe": "9 Zr (7 at 2.50 to 2.78 and 2 at 3.36 Å)", "Pt": "9 Zr at 2.80 to 3.12 Å and 2 Pt at 3.44 Å"}, "shortest_distances_of_other_pairs_Å": {"Fe–Fe": 3.44}, "lowest_mixture_of_other_formulas": [{"formula": "Zr3Pt", "space_group": "I-42m", "share_of_atoms": 0.667, "formation_energy_eV_per_atom": -0.63, "structure_is_from": "our own calculations"}, {"formula": "ZrFe2", "space_group": "Fd-3m", "share_of_atoms": 0.167, "formation_energy_eV_per_atom": -0.199, "structure_is_from": "the Materials Project"}, {"formula": "Zr2Pt", "space_group": "I4/mcm", "share_of_atoms": 0.167, "formation_energy_eV_per_atom": -0.825, "structure_is_by_analogy": true}], "energy_above_that_mixture_meV_per_atom": 83}, "structure": {"cell": {"a": 3.442, "b": 13.72, "c": 7.486}, "sites": [["Zr", "2a", 0, 0, 0], ["Zr", "2b", 0.5, 0, 0.3581], ["Zr", "4d", 0, 0.1953, 0.3565], ["Zr", "4e", 0.5, 0.1273, 0.696], ["Fe", "2a", 0, 0, 0.6282], ["Pt", "4e", 0.5, 0.1616, 0.0642]], "relaxed_in": "r²SCAN", "before_relaxation": {"source": "a calculated one from the Alexandria database", "space_group": "Amm2", "cell": {"a": 3.448, "b": 13.785, "c": 7.53}, "sites": [["Zr", "2a", 0, 0, 0], ["Zr", "2b", 0.5, 0, 0.3583], ["Zr", "4d", 0, 0.1957, 0.3618], ["Zr", "4e", 0.5, 0.1284, 0.6992], ["Fe", "2a", 0, 0, 0.6263], ["Pt", "4e", 0.5, 0.1611, 0.0679]]}}, "notes_on_the_results": {"notes": ["No lower state came from starting with parallel or opposed spins."]}, "run_times": {"relaxation_and_ground_state": ["The learned potential PET-OMat, first guess at the structure, which DFT may not use (9 atoms): 8 s on 4 vCPUs (Intel Xeon).", "r²SCAN single point, 12 runs (9 atoms): from 12 s (192 k-points, light settings) to 83 s (192 k-points, spin-polarised, light settings) on 4 vCPUs, summing to 7.9 min.", "r²SCAN single point, 10 runs (spin-polarised, light settings): from 21 s (9 atoms, 320 k-points) to 2.0 min (36 atoms, 64 k-points) on 16 vCPUs, summing to 9.0 min.", "r²SCAN relaxation, 5 runs: from 17 s (9 atoms, 210 k-points, 7 steps) to 2.3 min (18 atoms, 90 k-points, spin-polarised, 10 steps) on 16 vCPUs, summing to 6.3 min.", "r²SCAN single point with band energies (9 atoms, 256 k-points, bands at 215 k-points): 17 s on 16 vCPUs (AMD EPYC).", "r²SCAN single point with density of states (9 atoms, 144 k-points, 1,152-point k-mesh for the density of states): 29 s on 16 vCPUs (Intel Xeon).", "r²SCAN+SOC single point with density of states (9 atoms, 144 k-points, 1,152-point k-mesh for the density of states): 38 s on 16 vCPUs (AMD EPYC).", "Together these used 5.0 vCPU-hours."]}}